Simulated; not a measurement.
{"material": "amorphous Pr₀.₉Sc₀.₁O₁.₅ on monolayer MoS₂", "family": "amorphous insulators on monolayer channels", "design": {"channel": "MoS2", "host": "Pr", "guest": "Sc", "share": 0.1, "nitrogen": 0}, "what": "one periodic stack of amorphous Pr₀.₉Sc₀.₁O₁.₅ and monolayer MoS₂, with two interfaces", "formula": "Mo12Pr36Sc4H8O64S24", "method": "A stack is periodic, with one perfect trigonal prismatic sheet of 12 formula units between the two faces of a film of the insulator. The film was melted and quenched alone by the learned potential PET-MAD, with every mass set to 25 u, and four hydrogens on each face, which extra anions balance (two H₂O in an oxide). Restraints kept it within 21 Å, the anions apart, and each hydrogen on an anion near its face. That potential, with D3's dispersion, laid the sheet on the film and set the stack's height. Then r²SCAN+rVV10 relaxed its atoms for up to about eight steps at Γ, and r²SCAN at one other k-point lined up the sheet and the film's middle by the potentials at their atoms. The insulator's edges are medians over 6 cells of the glass alone, which PET-MAD quenched and r²SCAN relaxed. They are from PBE0 with 1/ε∞ of exact exchange, in one snapshot of PET-MAD's zero-point and 300 K vibrations. The sheet is cut from the 2H crystal, as r²SCAN+rVV10 relaxes that. Its edges are the free sheet's in HSE06, each moved as spin–orbit coupling moves r²SCAN's. The code is our DFT code, but for the crystal, the spin–orbit shifts and the glass's ε∞, which are VASP's.", "check_against_measurements": {"summary": "This method failed its check, against 20 barriers for holes by photoemission on MoS₂ and WS₂ of one or more layers. A change of insulator was 1.31 eV off (root mean square), where 0.5 was allowed and predicting no change gives 1.28. The values were 1.0 eV off, and the worst, one each of TiO₂ and ZnO, 2.5 eV. Three changes of channel on silica were 0.95 eV off, against 0.57. Six conduction edges by internal photoemission were from 0.4 eV too low to 1.4 eV too high. These figures are from before hydrogen was tethered to the anions in the melt. The channel's gap, which the barrier for electrons subtracts, is unchecked, as are the density, the permittivity and the bonds.", "properties": {}}, "known_limit": "Where our DFT code holds a lanthanide's 4f shell in the core, it uses pslibrary's PAW files with an added f projector. That projector was set by agreement with VASP, so a repeat in VASP isn't wholly independent.", "caveats": ["The barriers rest on the dipoles of the film's faces, which the potential and the assumed amount of hydrogen set, and the standard errors leave that out. The potential feels no long-range field, and nothing keeps a film unpolarised. So a stack's barriers are for the film's middle, between faces whose own can differ by 2 eV. An insulator that is grown on a sheet may meet it quite differently, and its screening of the sheet's gap isn't included.", "A stack has a gap if r²SCAN gives it over 0.3 eV at its one k-point. The others are averaged in, and the mean is unsound if they are the majority.", "The learned potential treated Pr as La. DFT has Pr with its 4f shell in the core, so the edges leave out any 4f levels.", "By our own rule, a cell is partly crystallised if its cations' strongest Bragg peak is over half a perfect crystal's. Glassy ones have 0.15 to 0.4 of it, and some lie between.", "The hybrid's gaps of these glasses can miss those of real films by about 2 eV either way. Silica's is 9.9 eV against a measured 8.9 (Afanas'ev and Stesmans, 2000).", "The quick quench leaves defects in some films, such as molecules of water, or silicon with under four anions."], "this_stack": {"electron_barrier_ev": 3.079, "hole_barrier_ev": -0.206, "r2scan_gap_at_one_k_point_ev": 1.063}, "mean_of_all_stacks": {"electron_barrier_ev": 3.476, "hole_barrier_ev": -0.607, "percent_with_a_gap": 75.0}, "partly_crystallised": false, "strongest_bragg_peak_of_the_cations": 0.378, "closest_pair_across_without_hydrogen": {"atoms": "S–O", "angstrom": 2.59}, "hydrogens_on_no_anion": 0, "oxygens_with_two_or_more_hydrogens": 0, "quench_ps": 15.6, "structure_from_learned_potential": {"lattice_angstrom": [[11.0, 0.0, 0.0], [-5.5, 9.526, 0.0], [0.0, 0.0, 24.68]], "sites_fractional": [["Mo", 0.1655, 0.6846, 0.0514], ["S", 0.8313, 0.3508, 0.9883], ["S", 0.83, 0.3507, 0.115], ["Mo", 0.3316, 0.0188, 0.0516], ["S", 0.9956, 0.684, 0.9894], ["S", 0.9977, 0.6863, 0.1131], ["Mo", 0.1645, 0.1885, 0.0532], ["S", 0.8301, 0.8523, 0.9895], ["S", 0.8299, 0.8521, 0.1149], ["Mo", 0.3294, 0.5177, 0.052], ["S", 0.9985, 0.1863, 0.9891], ["S", 0.997, 0.1866, 0.1156], ["Mo", 0.4988, 0.8533, 0.052], ["S", 0.164, 0.5179, 0.9888], ["S", 0.1642, 0.5192, 0.1152], ["Mo", 0.4957, 0.3498, 0.0509], ["S", 0.1628, 0.0241, 0.9909], ["S", 0.1649, 0.0194, 0.1153], ["Mo", 0.6624, 0.6837, 0.0517], ["S", 0.3292, 0.3514, 0.989], ["S", 0.3328, 0.3538, 0.1154], ["Mo", 0.831, 0.0206, 0.0521], ["S", 0.4965, 0.6848, 0.9893], ["S", 0.4956, 0.6859, 0.1143], ["Mo", 0.6639, 0.1846, 0.0514], ["S", 0.3342, 0.8511, 0.9894], ["S", 0.3313, 0.8524, 0.1147], ["Mo", 0.8298, 0.516, 0.0512], ["S", 0.4977, 0.1842, 0.9878], ["S", 0.4974, 0.1848, 0.1143], ["Mo", 0.9973, 0.8532, 0.0522], ["S", 0.6634, 0.5178, 0.9881], ["S", 0.6634, 0.5149, 0.1129], ["Mo", 0.998, 0.3522, 0.0521], ["S", 0.6649, 0.0191, 0.9884], ["S", 0.6639, 0.0196, 0.115], ["O", 0.456, 0.422, 0.8245], ["O", 0.6122, 0.5229, 0.6562], ["O", 0.3214, 0.2358, 0.6641], ["O", 0.5836, 0.2829, 0.7465], ["Pr", 0.0741, 0.8215, 0.5337], ["Pr", 0.1304, 0.0179, 0.3499], ["Pr", 0.4421, 0.6597, 0.2577], ["O", 0.7308, 0.9785, 0.5811], ["O", 0.7634, 0.1448, 0.327], ["Pr", 0.0063, 0.5492, 0.7906], ["Pr", 0.3054, 0.8773, 0.8278], ["Sc", 0.8037, 0.9875, 0.3481], ["O", 0.0561, 0.798, 0.6316], ["Pr", 0.659, 0.8721, 0.8022], ["Pr", 0.8071, 0.3412, 0.6916], ["O", 0.6183, 0.1717, 0.6335], ["O", 0.5487, 0.0068, 0.797], ["Pr", 0.1906, 0.6768, 0.6552], ["O", 0.0804, 0.0467, 0.7985], ["O", 0.6836, 0.949, 0.709], ["O", 0.9587, 0.6288, 0.4721], ["O", 0.8013, 0.7635, 0.798], ["Pr", 0.1829, 0.3871, 0.3474], ["Pr", 0.8499, 0.7309, 0.2484], ["O", 0.2031, 0.508, 0.272], ["Pr", 0.7745, 0.8886, 0.5003], ["O", 0.582, 0.2323, 0.2828], ["O", 0.2659, 0.2301, 0.2947], ["O", 0.4632, 0.3806, 0.5262], ["Sc", 0.8333, 0.9995, 0.652], ["O", 0.6969, 0.9488, 0.4161], ["Pr", 0.1593, 0.6942, 0.2932], ["O", 0.953, 0.5794, 0.2283], ["O", 0.2209, 0.6883, 0.5545], ["Pr", 0.6563, 0.5383, 0.7574], ["O", 0.6811, 0.4007, 0.4163], ["O", 0.0619, 0.7762, 0.8051], ["O", 0.2579, 0.7017, 0.7585], ["Pr", 0.9902, 0.8539, 0.7306], ["O", 0.5263, 0.6533, 0.7477], ["Pr", 0.733, 0.2063, 0.4212], ["O", 0.6145, 0.8406, 0.3125], ["O", 0.4401, 0.75, 0.8601], ["Pr", 0.8617, 0.642, 0.3861], ["Sc", 0.8224, 0.6415, 0.6311], ["O", 0.7979, 0.7966, 0.6692], ["O", 0.2654, 0.9787, 0.713], ["Pr", 0.1001, 0.2173, 0.472], ["O", 0.8711, 0.5888, 0.7129], ["O", 0.8158, 0.719, 0.5554], ["O", 0.3202, 0.5447, 0.6328], ["O", 0.7943, 0.4548, 0.5942], ["Pr", 0.8206, 0.3628, 0.2812], ["O", 0.8972, 0.2074, 0.6507], ["O", 0.8867, 0.855, 0.3293], ["Pr", 0.5509, 0.7086, 0.6585], ["O", 0.4279, 0.8416, 0.6403], ["Pr", 0.3972, 0.1471, 0.4712], ["O", 0.3366, 0.7365, 0.3641], ["Pr", 0.3136, 0.5334, 0.5372], ["O", 0.6145, 0.174, 0.5084], ["O", 0.1049, 0.4463, 0.842], ["O", 0.1036, 0.3212, 0.558], ["Pr", 0.8275, 0.2386, 0.5644], ["O", 0.1134, 0.8954, 0.2591], ["Pr", 0.1828, 0.6811, 0.4365], ["Pr", 0.7081, 0.5106, 0.5033], ["O", 0.0094, 0.1397, 0.3728], ["Pr", 0.5118, 0.9974, 0.3127], ["O", 0.624, 0.6367, 0.217], ["O", 0.2897, 0.9034, 0.4786], ["Pr", 0.5149, 0.7046, 0.4024], ["O", 0.1963, 0.3248, 0.7551], ["O", 0.7045, 0.6802, 0.4426], ["O", 0.0268, 0.9852, 0.4907], ["O", 0.1583, 0.8554, 0.8996], ["Pr", 0.5089, 0.3429, 0.3425], ["O", 0.2904, 0.2168, 0.4071], ["O", 0.3904, 0.117, 0.8369], ["Pr", 0.3187, 0.5435, 0.7985], ["Pr", 0.5117, 0.3067, 0.6094], ["O", 0.5003, 0.7554, 0.5035], ["Pr", 0.3144, 0.1963, 0.7646], ["O", 0.1043, 0.7956, 0.3706], ["O", 0.3726, 0.8258, 0.2513], ["O", 0.8752, 0.1696, 0.4833], ["O", 0.837, 0.2853, 0.7821], ["O", 0.4352, 0.5197, 0.3387], ["O", 0.7752, 0.4857, 0.8385], ["O", 0.4971, 0.1142, 0.3909], ["O", 0.0514, 0.4682, 0.6969], ["Pr", 0.969, 0.8849, 0.8663], ["O", 0.3137, 0.0501, 0.5753], ["Pr", 0.6272, 0.2246, 0.8346], ["O", 0.8424, 0.0104, 0.8585], ["Pr", 0.4557, 0.9208, 0.5499], ["O", 0.9835, 0.4837, 0.351], ["Pr", 0.1443, 0.3165, 0.6596], ["Pr", 0.9942, 0.2157, 0.814], ["O", 0.0394, 0.054, 0.6646], ["O", 0.228, 0.4799, 0.4424], ["O", 0.754, 0.5363, 0.3043], ["Pr", 0.5079, 0.0186, 0.7034], ["Sc", 0.2044, 0.0283, 0.6425], ["H", 0.6058, 0.5866, 0.1832], ["H", 0.9889, 0.5827, 0.1923], ["H", 0.2637, 0.2308, 0.2557], ["H", 0.1745, 0.9386, 0.2285], ["H", 0.4493, 0.3875, 0.8608], ["H", 0.2081, 0.9037, 0.9317], ["H", 0.7704, 0.5306, 0.8712], ["H", 0.4502, 0.7366, 0.8982]]}, "structure_after_r2scan": {"lattice_angstrom": [[11.0, 0.0, 0.0], [-5.5, 9.526, 0.0], [0.0, 0.0, 24.68]], "sites_fractional": [["Mo", 0.2103, 0.7408, 0.0529], ["S", 0.8767, 0.4071, 0.9895], ["S", 0.8755, 0.4039, 0.1163], ["Mo", 0.376, 0.0734, 0.0528], ["S", 0.0405, 0.7381, 0.991], ["S", 0.0447, 0.7403, 0.1168], ["Mo", 0.2088, 0.2411, 0.054], ["S", 0.8766, 0.9064, 0.9906], ["S", 0.8749, 0.9062, 0.1172], ["Mo", 0.3761, 0.5744, 0.0533], ["S", 0.043, 0.2402, 0.9898], ["S", 0.0419, 0.2406, 0.117], ["Mo", 0.543, 0.908, 0.0527], ["S", 0.2096, 0.5738, 0.9895], ["S", 0.2096, 0.5742, 0.1165], ["Mo", 0.5426, 0.4068, 0.0528], ["S", 0.2074, 0.0751, 0.9914], ["S", 0.2103, 0.0738, 0.1171], ["Mo", 0.7091, 0.7395, 0.0535], ["S", 0.3751, 0.4069, 0.9899], ["S", 0.3764, 0.4078, 0.1166], ["Mo", 0.8763, 0.074, 0.0532], ["S", 0.5433, 0.7404, 0.9899], ["S", 0.5425, 0.7423, 0.1162], ["Mo", 0.7092, 0.2396, 0.0527], ["S", 0.3765, 0.9069, 0.9894], ["S", 0.3767, 0.9077, 0.1163], ["Mo", 0.8761, 0.5721, 0.0539], ["S", 0.5426, 0.2401, 0.9892], ["S", 0.5428, 0.24, 0.116], ["Mo", 0.0427, 0.9062, 0.0541], ["S", 0.7105, 0.5737, 0.9898], ["S", 0.7104, 0.5727, 0.1159], ["Mo", 0.0432, 0.4068, 0.053], ["S", 0.7104, 0.074, 0.9892], ["S", 0.709, 0.0737, 0.1164], ["O", 0.4437, 0.3974, 0.8186], ["O", 0.5999, 0.4987, 0.6536], ["O", 0.3062, 0.2098, 0.662], ["O", 0.5632, 0.2557, 0.7401], ["Pr", 0.0676, 0.7981, 0.5353], ["Pr", 0.1194, 0.0152, 0.3486], ["Pr", 0.4277, 0.6588, 0.2654], ["O", 0.7138, 0.9429, 0.5839], ["O", 0.7528, 0.1457, 0.3303], ["Pr", 0.9884, 0.5197, 0.7901], ["Pr", 0.2904, 0.8544, 0.8286], ["Sc", 0.7939, 0.982, 0.3479], ["O", 0.0417, 0.775, 0.6342], ["Pr", 0.6381, 0.8414, 0.8026], ["Pr", 0.797, 0.323, 0.6869], ["O", 0.6075, 0.1412, 0.6312], ["O", 0.5296, 0.98, 0.7984], ["Pr", 0.1783, 0.6606, 0.6612], ["O", 0.065, 0.0207, 0.7946], ["O", 0.6758, 0.9278, 0.7128], ["O", 0.9611, 0.6203, 0.4701], ["O", 0.7848, 0.7333, 0.8006], ["Pr", 0.1713, 0.3844, 0.3451], ["Pr", 0.7984, 0.7318, 0.2611], ["O", 0.1852, 0.5058, 0.2682], ["Pr", 0.7647, 0.8643, 0.5013], ["O", 0.5609, 0.2243, 0.2855], ["O", 0.2552, 0.225, 0.296], ["O", 0.4679, 0.3401, 0.5233], ["Sc", 0.8224, 0.9734, 0.6548], ["O", 0.663, 0.9192, 0.4096], ["Pr", 0.1407, 0.6951, 0.2838], ["O", 0.9138, 0.5757, 0.2312], ["O", 0.2007, 0.677, 0.5623], ["Pr", 0.6416, 0.5174, 0.7522], ["O", 0.6912, 0.3841, 0.4134], ["O", 0.0455, 0.7477, 0.8117], ["O", 0.2379, 0.6747, 0.7623], ["Pr", 0.9774, 0.824, 0.731], ["O", 0.5082, 0.6302, 0.7465], ["Pr", 0.7015, 0.1696, 0.425], ["O", 0.6535, 0.8519, 0.2903], ["O", 0.4176, 0.7197, 0.8602], ["Pr", 0.8609, 0.6421, 0.3891], ["Sc", 0.8105, 0.6201, 0.6295], ["O", 0.7828, 0.7671, 0.6728], ["O", 0.2521, 0.9495, 0.7138], ["Pr", 0.0808, 0.1955, 0.4691], ["O", 0.8634, 0.5647, 0.7121], ["O", 0.8086, 0.6993, 0.5549], ["O", 0.3045, 0.5225, 0.6315], ["O", 0.7799, 0.4278, 0.5925], ["Pr", 0.8019, 0.3684, 0.292], ["O", 0.8855, 0.1808, 0.6512], ["O", 0.8757, 0.8473, 0.3431], ["Pr", 0.5367, 0.6867, 0.6573], ["O", 0.4157, 0.8176, 0.6443], ["Pr", 0.372, 0.1164, 0.4741], ["O", 0.3503, 0.7357, 0.3533], ["Pr", 0.2728, 0.5256, 0.5385], ["O", 0.5911, 0.1387, 0.5105], ["O", 0.0807, 0.4039, 0.8402], ["O", 0.0791, 0.2996, 0.5549], ["Pr", 0.8082, 0.1998, 0.5649], ["O", 0.0632, 0.887, 0.2563], ["Pr", 0.1776, 0.679, 0.4242], ["Pr", 0.7057, 0.4873, 0.5024], ["O", 0.9989, 0.1406, 0.3726], ["Pr", 0.5069, 0.9935, 0.3118], ["O", 0.5805, 0.6069, 0.2135], ["O", 0.2787, 0.8743, 0.48], ["Pr", 0.4921, 0.6749, 0.4117], ["O", 0.1843, 0.3004, 0.7516], ["O", 0.6877, 0.6548, 0.4446], ["O", 0.0218, 0.9684, 0.4896], ["O", 0.1733, 0.8844, 0.9065], ["Pr", 0.4926, 0.3292, 0.3503], ["O", 0.2735, 0.2017, 0.4102], ["O", 0.3732, 0.0985, 0.8374], ["Pr", 0.299, 0.5129, 0.7971], ["Pr", 0.5019, 0.2784, 0.6087], ["O", 0.4842, 0.7306, 0.5074], ["Pr", 0.2987, 0.1713, 0.7609], ["O", 0.1079, 0.7993, 0.3639], ["O", 0.3608, 0.8286, 0.2468], ["O", 0.8471, 0.121, 0.4834], ["O", 0.815, 0.2611, 0.7763], ["O", 0.422, 0.5094, 0.3404], ["O", 0.7588, 0.4621, 0.8346], ["O", 0.4725, 0.0945, 0.3909], ["O", 0.0421, 0.4417, 0.6993], ["Pr", 0.9598, 0.8722, 0.8634], ["O", 0.2991, 0.0217, 0.5754], ["Pr", 0.6115, 0.2084, 0.827], ["O", 0.8306, 0.9919, 0.8563], ["Pr", 0.4448, 0.9022, 0.5543], ["O", 0.9933, 0.5056, 0.3512], ["Pr", 0.1327, 0.2944, 0.6572], ["Pr", 0.9707, 0.1869, 0.8015], ["O", 0.0269, 0.027, 0.6679], ["O", 0.2267, 0.4825, 0.4383], ["O", 0.7257, 0.533, 0.3118], ["Pr", 0.5002, 0.9978, 0.7045], ["Sc", 0.1912, 0.0034, 0.643], ["H", 0.5643, 0.5171, 0.2012], ["H", 0.9378, 0.5764, 0.1937], ["H", 0.2671, 0.2301, 0.2573], ["H", 0.116, 0.9331, 0.2241], ["H", 0.4311, 0.3452, 0.8517], ["H", 0.2469, 0.9795, 0.9128], ["H", 0.7625, 0.5437, 0.8509], ["H", 0.4338, 0.711, 0.8979]]}, "definitions": "The barrier for holes is the channel's valence edge less the insulator's, and that for electrons is the insulator's conduction edge less the channel's. By our own rule, the glass's valence edge passes over one filled level for every 20 anions, which in oxides usually puts it 0.2 to 0.7 eV under the highest, and with nitrogen can put it further. Its conduction edge passes over up to as many empty levels that are spread over fewer than ten atoms.", "run_times": ["r²SCAN and HSE06 on the channel in our DFT code, 2 runs (3 to 12 atoms): 8 to 30 s each on 16 vCPUs (AMD EPYC, Intel Xeon).", "melt, quench and vibrations of the glass with PET-MAD, 6 runs (95 atoms): 1,530 to 3,794 s each on 4 vCPUs (AMD EPYC).", "r²SCAN relaxation of the glass in our DFT code, 6 runs (95 atoms): 206 to 412 s each on 16 vCPUs (AMD EPYC).", "levels of the glass in our DFT code, once with HSE06 and twice with dielectric-dependent PBE0, 6 runs (95 atoms): 290 to 715 s each on 16 vCPUs (AMD EPYC, Intel Xeon).", "melt and quench of the film with PET-MAD, 16 runs (112 atoms): 1,298 to 3,862 s each on 4 vCPUs (AMD EPYC, Intel Xeon).", "relaxation of the sheet on the film with PET-MAD and D3, 16 runs (148 atoms): 189 to 588 s each on 4 vCPUs (AMD EPYC, Intel Xeon).", "r²SCAN+rVV10 relaxation of the stack in our DFT code, 16 runs (148 atoms): 79 to 340 s each on 16 vCPUs (AMD EPYC, Intel Xeon)."]}